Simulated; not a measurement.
{"formula": "DyPd2Si", "space_group": "Pnma", "property": "electric field gradients and quadrupole couplings", "method": {"name": "r²SCAN", "program": "our DFT code", "known_error": "In our tests on 74 crystals, 83 quadrupole couplings of various elements lay typically 10% from the measured ones, and within 25% four times in five, though small ones can be far off."}, "notes": ["The gradients are for atoms at rest. Vzz is the tensor's principal value of largest size. A coupling is the size of eQVzz/h, for the isotope's tabulated quadrupole moment Q (Stone, IAEA, INDC(NDS)-0833, 2021).", "The gradient at Pd is what is left of large parts that cancel. In our repeats of gradients over 0.3 × 10²¹ V/m² that passed our other checks, our DFT code's and VASP's sizes differed by over a quarter at 3 of 36 sites of Pd and 12 of 55 of Pt.", "In our tests on five metals of lanthanides with 4f in the core, each relaxed in both codes, our DFT code's and VASP's gradients at atoms other than the lanthanide and Pt differed by up to a quarter, and small ones and their asymmetries by more.", "Any hyperfine field from the 4f moments of Dy is left out.", "The remaining notes are on the crystal's structure and ground state.", "Dy is calculated as trivalent, with its 4f electrons held in the core, so their moment and levels are left out. Its PAW file is pslibrary's, regenerated with an added f projector that was set by agreement with VASP."], "caution": "Some of these results are doubtful; see the notes after them.", "values": {"sites": {"Dy": {"Vzz_1e21_V_per_m2": null}, "Pd": {"Vzz_1e21_V_per_m2": -6.46, "asymmetry": 0.65, "Vzz_axis": "towards a neighbouring Si", "isotope": "105Pd", "quadrupole_coupling_size_MHz": 103, "highest_NQR_line_MHz": 28.9}, "Si": {"Vzz_1e21_V_per_m2": 1.9, "asymmetry": 0.75}}}, "structure": {"cell": {"a": 7.306, "b": 6.921, "c": 5.509}, "sites": [["Dy", "4c", 0.0289, 0.25, 0.1434], ["Pd", "8d", 0.1773, 0.0517, 0.5932], ["Si", "4c", 0.3771, 0.25, 0.8563]], "relaxed_in": "r²SCAN", "starting_structure": "a calculated one from the Materials Project"}, "ground_state": {"method": "r²SCAN", "program": "our DFT code", "energy_above_hull_meV_per_atom": 0, "magnetic_order_without_4f_moments": "none"}, "notes_on_the_results": {"notes": ["In 10²¹ V/m², Vzz comes out as +9.0 (asymmetry 0.69) at Dy. That isn't given as a value, since the 4f electrons are frozen as a round shell, which leaves out their own gradient.", "By Löwdin's projections, Pd's d orbitals hold 9.27 electrons, and dxy + dx²−y² − (dxz + dyz)/2 − dz² is +0.10, with z along the axis of Vzz. These counts move charge from anions to cations, so they compare only between sites with like neighbours, and to about 0.03 electron. A positive imbalance makes Vzz more positive, but uneven p orbitals, which aren't counted, often outweigh it.", "At Si, a coarser mesh of k-points may change the gradient by up to a quarter, or by 0.04 × 10²¹ V/m² where it is small."]}, "run_times": {"this_property": ["Our DFT code, r²SCAN single point with electric field gradients, 2 runs (16 atoms): 16 s (336 k-points) and 26 s (672 k-points) on 16 vCPUs (AMD EPYC).", "Our DFT code, r²SCAN single point (16 atoms, 336 k-points): 18 s on 16 vCPUs (AMD EPYC).", "Together these used 16 vCPU-minutes."]}}